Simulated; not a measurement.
{"formula": "Sm(SeO3)Cl", "space_group": "Pnma", "property": "point defect", "of": {"defect": "Mg on Sm's site"}, "method": {"name": "HSE06 supercell at one k-point, with the atoms held where r²SCAN left them after a search in PBEsol, and corrected for its size", "program": "VASP 6.6.1, with our DFT code for the band gap and the permittivities, and pydefect 0.10.1 for the correction", "known_error": "Only two deep acceptors' levels were checked, which were 0.06 and 0.13 eV deeper than measured; it binds localised holes less deeply than our study in r²SCAN, by up to 2 eV in the widest gaps."}, "notes": ["Charges from +3 to −1 were calculated, in a supercell of 48 atoms whose images lie 10.2 Å apart. There, at one mean-value k-point, away from Γ, VASP relaxed 18 defect structures with PBEsol, and then, with r²SCAN, the best at each charge that the defect held. A relaxation stops, often at its first step in the second functional, once it is predicted to gain under 4 meV more in the first or 8 meV in the second, and that gain is counted. One that runs out of steps may have up to 50 meV left. The size correction (after Kumagai and Oba) uses a static permittivity of 7.7 to 9.0 by axis.", "Only the nearest neighbours are listed, so longer bonds may be left out.", "The remaining notes are on the crystal's structure and ground state.", "Sm is calculated as trivalent, with its 4f electrons held in the core, so their moment and levels are left out. Its PAW file is pslibrary's, regenerated with an added f projector that was set by agreement with VASP.", "Sm's empty 4f level may really lie below the conduction band, and narrow the gap.", "The gap in r²SCAN is usually too narrow, unless a real 4f level lies inside it."], "caution": "Some of these results are doubtful; see the notes after them.", "values": {"host_band_gap_eV": 6.04, "stable_charges": [0, -1], "further_charges_may_be_stable": true, "transition_levels": [{"charges": "0/-1", "above_valence_band_eV": 0.81, "below_conduction_band_eV": 5.23}]}, "structure": {"cell": {"a": 7.38, "b": 7.104, "c": 8.974}, "sites": [["Sm", "4c", 0.1087, 0.25, 0.0382], ["Se", "4c", 0.213, 0.25, 0.6308], ["Cl", "4c", 0.4438, 0.25, 0.1823], ["O", "4c", 0.2519, 0.25, 0.8145], ["O", "8d", 0.143, 0.5754, 0.0688]], "relaxed_in": "r²SCAN", "starting_structure": "a calculated one from the Materials Project"}, "ground_state": {"method": "r²SCAN", "program": "our DFT code", "energy_above_hull_meV_per_atom": 0, "magnetic_order_without_4f_moments": "none"}, "notes_on_the_results": {"notes": ["VASP then ran HSE06 on two of the defect's structures and on the perfect cell, with the atoms held. Those are the states that were stable in r²SCAN or might become so, and the hybrid hasn't tested any other charge. The valence-band top is the perfect cell's highest level, moved by r²SCAN's step from its k-point to the true top, and the gap of 6.0 eV is HSE06's by our DFT code. The 4f electrons of Sm are held in the core, so any band edge, level or trapping that they would bring is left out.", "As the Fermi level rises through the gap, the defect's charge goes from 0 to −1. (0/−1) lies 0.81 eV above the valence-band top and 5.23 eV below the conduction-band bottom. No positive state was found to be stable in the gap (but no starting structure put a second hole into the first one's distortion).", "Counting from the valence-band top, the study from r²SCAN's energies, in the same gap, has (0/−1) at 1.48 eV. That study's energy at a charge of 0 isn't plain r²SCAN's, whose self-interaction tends to spread a carrier. The trapped hole's energy is taken from its orbital, as calculated in the same structure without that carrier.", "At a charge of −1, it has 5 O at 2.06 to 2.29 Å and 2 Cl at 2.72 to 2.79 Å, where Sm had 5 O at 2.27 to 2.43 Å and 2 Cl at 2.79 Å. At a charge of 0, with one unpaired electron and 97% of the atoms' spin on two Cl, it has 5 O at 2.01 to 2.34 Å and 2 Cl at 2.59 to 2.76 Å, where Sm had 5 O at 2.27 to 2.43 Å and 2 Cl at 2.79 Å, and lies 0.3 Å off the site, and one Cl atom has moved 0.8 Å off its site.", "With self-interaction taken out, the study in r²SCAN traps a hole 1.48 eV from the valence-band top, at a charge of 0. Methods can differ by half an eV or more on such a carrier, even on one structure.", "HSE06 often makes so wide a gap too narrow, by a few tenths of an eV or, in the widest, by over 2 eV, so levels may lie further from one edge or both than is given, and one just inside the true gap may be missed."]}, "run_times": {"this_property": ["Our DFT code, r²SCAN single point (24 atoms, 24 k-points): 25 s on 4 vCPUs (Intel Xeon).", "Our DFT code, HSE06 single point with band energies (24 atoms, 3×3×3 k-mesh, bands at 3 k-points): 4.9 min on 16 vCPUs (Intel Xeon).", "Our DFT code, r²SCAN single point with band energies (24 atoms, 54 k-points, bands at 4 k-points): 47 s on 4 vCPUs (Intel Xeon).", "Our DFT code, r²SCAN DFPT Γ-point phonons, permittivity and Born charges with their ground state (24 atoms, 24 k-points, 32-point k-mesh for the field's response in a reduced basis): 9.6 min on 16 vCPUs (AMD EPYC).", "pydefect, finite-size charge corrections, 31 runs: 1 to 4 s each on 4 vCPUs (AMD EPYC), summing to 92 s.", "Its runs, timed or not, include those on the perfect crystal, and the semilocal search for the defect's structures."]}}